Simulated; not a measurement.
{"formula": "ScPt9In2", "space_group": "P4/mmm", "property": "relaxed structure and formation energy", "method": {"name": "r²SCAN", "program": "our DFT code", "known_error": "On alloys and other crystals with few anions or none in our tests, it missed measured formation enthalpies by 0.05 eV per atom and volumes by 1.5% on average. Its competing phases and elements may have used any of our builds. Put on one zero, their energies agreed within 0.13 meV per atom in nine of ten, but about one magnetic run in fifty ended in another state."}, "notes": ["A learned potential took the relaxation's first steps, and DFT finished it. No distortion of lower symmetry was looked for, except any that an order of spins or orbitals brings, so the crystal may be unstable against one.", "The values with spin–orbit coupling rest on a further run, with no atom moved. All the others leave it out. In our tests on six compounds, our DFT code and VASP differed by 0.01 eV per atom on average in the coupling's effect on the formation energy.", "The hull is built from a list of measured and predicted phases of these elements, in the same method. Most of those were relaxed by a learned potential and then loosely by DFT, which in a few left the potential's cell as it was.", "In our tests the cohesive energies of 22 transition metals missed by 0.4 eV per atom on average, and a compound carries its elements' errors in proportion.", "The states at the Fermi level are averaged over about 0.1 eV.", "A label such as Pt1 counts that element's sites, in the structure's order.", "The formation energy is relative to hcp Sc (ferromagnetic in r²SCAN, unlike the real metal; the moments lower that metal by about 40 meV per Sc atom), fcc Pt and tetragonal In.", "Our list of phases has no other structure of this formula, so none was compared."], "structure": {"cell": {"a": 4.002, "c": 12.007}, "sites": [["Sc", "1a", 0, 0, 0], ["Pt", "1c", 0.5, 0.5, 0], ["Pt", "2e", 0, 0.5, 0.5], ["Pt", "2h", 0.5, 0.5, 0.3319], ["Pt", "4i", 0, 0.5, 0.1634], ["In", "2g", 0, 0, 0.3335]], "relaxed_in": "r²SCAN", "before_relaxation": {"source": "a calculated one from the Alexandria database", "space_group": "P4/mmm", "cell": {"a": 4.035, "c": 12.1}, "sites": [["Sc", "1a", 0, 0, 0], ["Pt", "1c", 0.5, 0.5, 0], ["Pt", "2e", 0, 0.5, 0.5], ["Pt", "2h", 0.5, 0.5, 0.3315], ["Pt", "4i", 0, 0.5, 0.1627], ["In", "2g", 0, 0, 0.3329]]}}, "values": {"formation_energy_eV_per_atom": -0.672, "energy_above_hull_meV_per_atom": 1, "cohesive_energy_eV_per_atom": 5.67, "band_gap_eV": 0.0, "states_at_fermi_level_per_eV_per_atom": 0.72, "unenhanced_sommerfeld_coefficient_mJ_per_K2_per_mol_of_atoms": 1.69, "density_g_per_cm3": 17.53, "volume_Å3_per_atom": 16.03, "magnetic_order": "none", "formation_energy_with_spin_orbit_eV_per_atom": -0.638, "band_gap_with_spin_orbit_eV": 0.0, "states_at_fermi_level_with_spin_orbit_per_eV_per_atom": 0.68, "dimensions_of_bonding": 3, "is_polar": false, "nearest_neighbours_Å": {"Pt–Pt": 2.8, "Sc–Pt": 2.8, "Pt–In": 2.83}, "neighbours": {"Sc": "12 Pt (8 at 2.80 and 4 at 2.83 Å) [cuboctahedron]", "Pt1": "8 Pt at 2.80 Å and 4 Sc at 2.83 Å [cuboctahedron]", "Pt2": "4 In at 2.83 Å and 8 Pt (4 at 2.83 and 4 at 2.84 Å) [cuboctahedron]", "Pt3": "4 In at 2.83 Å and 8 Pt (4 at 2.84 and 4 at 2.85 Å) [cuboctahedron]", "Pt4": "2 Sc at 2.80 Å, 8 Pt (2 at 2.80, 4 at 2.83 and 2 at 2.85 Å) and 2 In at 2.86 Å [cuboctahedron]", "In": "12 Pt (8 at 2.83 and 4 at 2.86 Å) [cuboctahedron]"}, "shortest_distances_of_other_pairs_Å": {"In–In": 4.0}, "lowest_mixture_of_other_formulas": [{"formula": "ScPt6In", "space_group": "P4/mmm", "share_of_atoms": 0.667, "formation_energy_eV_per_atom": -0.793, "structure_is_from": "Alexandria"}, {"formula": "Pt3In", "space_group": "Pm-3m", "share_of_atoms": 0.333, "formation_energy_eV_per_atom": -0.433, "structure_is_from": "the Materials Project"}], "energy_above_that_mixture_meV_per_atom": 1}, "notes_on_the_results": {"notes": ["The relaxed crystal is itself among the listed phases, one from Alexandria.", "No lower state came from starting with parallel or opposed spins."]}, "run_times": {"relaxation_and_ground_state": ["The learned potential PET-MAD, first guess at the structure, which DFT may not use (12 atoms): 10 s on 4 vCPUs (Intel Xeon).", "Our DFT code, r²SCAN single point, 13 runs (12 atoms): from 12 s (243 k-points, light settings) to 23 s (243 k-points, spin-polarised, light settings) on 4 vCPUs (AMD EPYC), summing to 4.5 min.", "Our DFT code, r²SCAN single point, 2 runs (12 atoms, 243 k-points, spin-polarised, light settings): 16 to 18 s each on 16 vCPUs (AMD EPYC).", "Our DFT code, r²SCAN relaxation (12 atoms, 243 k-points, 5 steps): 11 s on 16 vCPUs (AMD EPYC).", "Our DFT code, r²SCAN single point with band energies (12 atoms, 256 k-points, bands at 115 k-points): 11 s on 16 vCPUs (AMD EPYC).", "Our DFT code, r²SCAN single point with density of states (12 atoms, 147 k-points, 1,176-point k-mesh for the density of states): 14 s on 16 vCPUs (AMD EPYC).", "Our DFT code, r²SCAN+SOC single point with density of states (12 atoms, 147 k-points, 1,176-point k-mesh for the density of states): 35 s on 16 vCPUs (AMD EPYC).", "Together these used 46 vCPU-minutes."]}}